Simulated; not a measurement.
{"formula": "Sm2O2(CN2)", "space_group": "P-3m1", "property": "point defect", "of": {"defect": "Hf on Sm's site"}, "method": {"name": "r²SCAN supercell at one k-point, searched from several starting structures in PBEsol, relaxed in VASP, given its energies by single points in our DFT code, corrected for its size, and set against HSE06's band edges", "program": "VASP 6.6.1 for the supercells' structures, with our DFT code for their energies, our DFT code for the band edges and the permittivity, and pydefect 0.10.1 for the correction", "known_error": "Twenty donors' levels were 0.15 eV from measured ones on average, but the seven deeper than 0.1 eV were 0.4 off and the worst 1.4; formation energies were 0.5 eV off for Schottky and Frenkel pairs, nearly all in halides, and a like calculation of neutral oxygen vacancies was 0.8 eV off. All those tests but the oxygen vacancies' had VASP's energies for the supercells, and not our DFT code's. The cells weren't relaxed again in our DFT code, which would usually change the energies only slightly."}, "notes": ["Charges from +1 to −1 were calculated, in a supercell of 63 atoms whose images lie 10.6 Å apart. There, at one mean-value k-point, away from Γ, VASP relaxed eleven defect structures with PBEsol, and then, with r²SCAN, the best at each charge that the defect held. A relaxation stops, often at its first step in the second functional, once it is predicted to gain under 4 meV more in the first or 8 meV in the second, and that gain is counted. One that runs out of steps may have up to 50 meV left. The size correction (after Kumagai and Oba) uses a static permittivity of 10.5 to 12.1 by axis.", "Aligned by the mean electrostatic potential, HSE06's valence-band top lies 0.54 eV below r²SCAN's, and its conduction-band bottom 0.29 eV above r²SCAN's, whose gap is 4.22 eV with the supercell's settings. The 4f electrons of Sm are held in the core, so any band edge, level or trapping that they would bring is left out. Unless it is said below, a deep level stays put while those edges move, so its depth changes by that edge's shift.", "Where Hf has a partly filled d or f shell, its levels are less sure, since r²SCAN misplaces such a shell.", "Each charge's spin was chosen at a k-point that splits degenerate levels, and in PBEsol unless another came close there, so a higher one may be the true one. Only the nearest neighbours are listed, so longer bonds may be left out. HSE06 often makes so wide a gap too narrow, by a few tenths of an eV or, in the widest, by over 2 eV, so levels may lie further from one edge or both than is given, and one just inside the true gap may be missed. The edges' error also passes into the formation energies of charged states, and of those with a shallow or localised carrier.", "Spin–orbit coupling is left out, though it is strong in the 5d shell of Hf, so any level or spin that involves that shell is less sure.", "The remaining notes are on the crystal's structure and ground state.", "Sm is calculated as trivalent, with its 4f electrons held in the core, so their moment and levels are left out. Its PAW file is pslibrary's, regenerated with an added f projector that was set by agreement with VASP.", "Sm's empty 4f level may really lie below the conduction band, and narrow the gap.", "The gap in r²SCAN is usually too narrow, unless a real 4f level lies inside it."], "caution": "Some of these results are doubtful; see the notes after them.", "structure": {"cell": {"a": 3.828, "c": 8.269}, "sites": [["Sm", "2d", "1/3", "2/3", 0.3207], ["C", "1a", 0, 0, 0], ["O", "2d", "1/3", "2/3", 0.6031], ["N", "2c", 0, 0, 0.1485]], "relaxed_in": "r²SCAN", "starting_structure": "a calculated one from the Materials Project"}, "values": {"host_band_gap_eV": 5.05, "stable_charges": null, "transition_levels": [{"charges": "+1/0", "above_valence_band_eV": null, "below_conduction_band_eV": null}], "formation_energy_with_fermi_level_at_valence_band_top_eV": {"+1": -1.87, "0": null}, "formation_energy_with_fermi_level_in_mid_gap_eV": 0.65, "growth_for_these_energies": {"favours_the_defect": "most", "chemical_potentials_from_elements_at_0_K_eV": {"Hf": -3.12, "Sm": -2.79}, "in_equilibrium_with": ["elemental C", "N₂ gas at 1000 K and 1 bar", "solid Sm₂O₃ from the Materials Project", "solid SmHf₄N₆ from Alexandria"]}}, "ground_state": {"method": "r²SCAN", "program": "our DFT code", "energy_above_hull_meV_per_atom": 0, "magnetic_order_without_4f_moments": "none"}, "notes_on_the_results": {"notes": ["The formation energies and levels are from single points in our DFT code with r²SCAN, at the same k-point, on the structures that VASP relaxed: the perfect cell's and the defect's at charges of +1, 0 and −1. The elements' energies are our DFT code's too, as the chemical potentials are. The structures, the spins, the orbitals that decide which states count and the trapped electron's binding are VASP's. So are r²SCAN's own gap and band edges above. Our DFT code holds the 4f electrons of Sm in the core too, with an f projector that was set by agreement with VASP.", "The level (+1/0) isn't settled: at a charge of 0, the search for a trapped electron found only one that has at most a quarter of its orbital on any one atom, and whose depth this method can't give. Whatever that state's energy, the charges +1 and −1 cross 4.65 eV above the valence-band top and 0.40 eV below the conduction-band bottom, so the donor level is at least that deep.", "At a charge of +1, it has 4 O at 2.06 to 2.12 Å and 3 N at 2.47 Å, where Sm had 4 O at 2.30 to 2.34 Å and 3 N at 2.63 Å. At a charge of −1, it has 4 O at 2.04 to 2.18 Å and 2 N at 2.32 to 2.62 Å, where Sm had 4 O at 2.30 to 2.34 Å and 3 N at 2.63 Å (of which 1 N is now 3.20 Å away), and lies 0.3 Å off the site.", "These further numbers aren't settled. A state at a charge of 0 isn't counted, since a carrier might trap itself more deeply. If it is counted, then by r²SCAN's own states, at +1, 0 and −1, (+1/0) lies 0.61 eV below the conduction-band bottom, and (0/−1) lies 0.18 eV below the conduction-band bottom. At a charge of 0 the search for a trapped electron found one that is bound by 0.79 eV, but only 15% of it lies on its leading atom. The distortion that traps the electron costs 1.02 eV, so that its light would peak at 3.24 eV.", "Whether a charge more negative than 0 is stable isn't known, since that turns on an energy that this method can't give.", "These numbers aren't settled, and are only for information. The charges that came out stable are +1 and −1. With the Fermi level at the valence-band top, the formation energy came out at 3.09 eV or less at a charge of 0 and 7.43 eV at −1. A bound isn't a run's energy, but that of the next charge with a weakly bound carrier added. Counted from the valence-band top, the runs put the level (+1/−1) at 4.65 eV.", "N₂ and O₂ are taken as no richer than at 1000 K and 1 bar, and all else is at 0 K. With the Fermi level less than 1.87 eV above the valence-band top its energy is below zero, so it would form until it had pushed the Fermi level back."]}, "run_times": {"this_property": ["Our DFT code, r²SCAN single point (7 atoms, 108 k-points): 4 s on 4 vCPUs (Intel Xeon).", "Our DFT code, HSE06 single point with band energies (7 atoms, 75 k-points, bands at 2 k-points): 15 s on 16 vCPUs (Intel Xeon).", "Our DFT code, r²SCAN single point with band energies (7 atoms, 243 k-points, bands at 4 k-points): 6 s on 4 vCPUs (Intel Xeon).", "Our DFT code, r²SCAN DFPT Γ-point phonons, permittivity and Born charges with their ground state (7 atoms, 108 k-points, 144-point k-mesh for the field's response in a reduced basis, 400-point k-mesh for the sum of the electric susceptibility): 2.1 min on 4 vCPUs (AMD EPYC).", "pydefect, finite-size charge corrections, 17 runs: 2 to 3 s each on 4 vCPUs, summing to 35 s.", "Our DFT code, r²SCAN single point, 4 runs (63 atoms, 1 k-point): from 8 s (charged cell) to 15 s (spin-polarised) on 16 vCPUs (Intel Xeon), summing to 41 s.", "Its runs, timed or not, include those on the perfect crystal, and any on an element, but not those behind its hull of competing phases."]}}